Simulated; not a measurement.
{"formula": "Y2P4O13", "space_group": "C222_1", "property": "pair of antisites", "of": {"defect": "O and P on each other's sites", "charge": 0}, "method": {"name": "r²SCAN supercell, relaxed in a fixed cell", "program": "dft", "known_error": "It wasn't checked against measurement; in our tests larger cells changed it by up to 0.52 eV, and may change it by more where the two atoms aren't neighbours or leave their sites."}, "notes": ["Only the neutral defect was calculated, though in a crystal with a gap a charged one may cost less.", "An element's sites are numbered in the order in which the structure lists them.", "The remaining notes are on the crystal's structure and ground state.", "The gap in r²SCAN is typically 20 to 30% too narrow, by our tests."], "caution": "Some of these results are doubtful; see the notes after them.", "values": {"energy_to_exchange_two_nearby_atoms_eV": null}, "structure": {"cell": {"a": 7.041, "b": 17.35, "c": 8.588}, "sites": [["Y", "8c", 0.2502, 0.1465, 0.1467], ["P", "8c", 0.2138, 0.4359, 0.2737], ["P", "8c", 0.2407, 0.1594, 0.5008], ["O", "4b", 0, 0.4109, 0.25], ["O", "8c", 0.0789, 0.3518, 0.9032], ["O", "8c", 0.0787, 0.1574, 0.3828], ["O", "8c", 0.2044, 0.0837, 0.6062], ["O", "8c", 0.2092, 0.1162, 0.8962], ["O", "8c", 0.2336, 0.4797, 0.7017], ["O", "8c", 0.244, 0.2278, 0.6067]], "relaxed_in": "r²SCAN", "starting_structure": "a calculated one from the Materials Project"}, "ground_state": {"method": "r²SCAN", "program": "dft", "energy_above_hull_meV_per_atom": 7, "magnetic_order": "none"}, "notes_on_the_results": {"notes": ["Those differ slightly, which adds to the error of any difference between the runs, and can by itself fail a check.", "Its energy isn't settled. Of the 66 atoms over 5.0 Å away, it moves 1 by more than the 0.5 Å that is allowed. The largest such move is O's 0.51 Å, so the supercell may be too small for it, or the crystal unstable. In a supercell of 114 atoms that repeats every 11.1 Å, the calculation gave 8.21 eV for the exchange of O7–P2 (1.50 Å). The swap is set against the supercell relaxed without it, which lies 0.02 eV under the undistorted crystal. A lone swap's energy in this crystal may be very different, so nothing here counts as a value. O1–P1 (1.58 Å), O6–P1 (1.49 Å), O2–P2 (1.53 Å), O3–P2 (1.53 Å), O5–P1 (1.49 Å), O1–P2 (3.07 Å), O2–P1 (4.10 Å), O6–P1 (3.53 Å) and O7–P2 (3.91 Å) don't count, since on relaxing one of the two atoms goes back to its own site. But the exchange of O1–P1 (1.58 Å) then leaves another defect, with an atom of O 1.0 Å from the nearest O site. That takes only about 5.7 eV, on the relaxation's k-points and with no further check, so the crystal may disorder more easily than its swap suggests.", "The remaining notes are on the crystal's structure and ground state.", "Learned potentials relaxed some other structures of this formula and put them higher, and DFT didn't calculate them, so one may still be lower."]}, "run_times": {"this_property": ["The learned potential PET-OMat, relaxations of a supercell with an antisite pair, 2 runs (114 atoms): 7.5 min (20 defect positions) and 7.5 min (21 defect positions) on 16 vCPUs.", "r²SCAN relaxation in a fixed cell, 27 runs (114 atoms, 4 k-points): from 58 s (11 steps) to 8.9 min (spin-polarised, 27 steps) on 16 vCPUs, summing to 86 min.", "r²SCAN single point, 44 runs (114 atoms): from 23 s to 2.4 min (both of those: 4 k-points, spin-polarised) on 16 vCPUs, summing to 42 min.", "r²SCAN single point, 2 runs (38 atoms): 34 s (12 k-points) and 63 s (36 k-points) on 4 vCPUs (Intel Xeon).", "r²SCAN single point, 3 runs (114 atoms, 4 k-points, spin-polarised): 3.0 to 5.1 min each on 16 vCPUs (Intel Xeon), summing to 13 min.", "Together these used 42 vCPU-hours.", "Its runs, timed or not, include those on the perfect crystal."]}}